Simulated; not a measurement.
{"formula": "BiFe(SeO3)3", "space_group": "P2_12_12_1", "property": "band gap", "method": {"name": "HSE06, without phonons or spin–orbit coupling, but for the values that name the coupling", "program": "dft", "known_error": "In our tests on 44 magnetic insulators of 3d metals, HSE06 missed the measured gap, mostly an edge of absorption, by 0.7 eV on average, and was usually too wide."}, "notes": ["Excitations within a partly filled d shell can absorb light far below this gap.", "That is with the moments along c, and is only an estimate, since a magnet's band edges may be other states in the two methods.", "Coordinates of k are in the reciprocal axes of the conventional cell.", "The remaining notes are on the crystal's structure and ground state.", "r²SCAN+U can choose the wrong magnetic order, or give one to a crystal that really has none."], "structure": {"cell": {"a": 7.634, "b": 8.765, "c": 12.76}, "sites": [["Bi", "4a", 0.2158, 0.2091, 0.4701], ["Fe", "4a", 0.2473, 0.7758, 0.6705], ["Se", "4a", 0.0649, 0.4488, 0.6754], ["Se", "4a", 0.0748, 0.9014, 0.2226], ["Se", "4a", 0.0912, 0.4091, 0.9567], ["O", "4a", 0.0355, 0.6393, 0.6703], ["O", "4a", 0.0462, 0.3974, 0.5445], ["O", "4a", 0.0572, 0.0754, 0.1657], ["O", "4a", 0.0839, 0.6066, 0.9559], ["O", "4a", 0.1228, 0.3787, 0.0859], ["O", "4a", 0.1304, 0.8898, 0.5526], ["O", "4a", 0.1369, 0.338, 0.2973], ["O", "4a", 0.144, 0.8976, 0.7904], ["O", "4a", 0.1786, 0.7918, 0.1314]], "relaxed_in": "r²SCAN+U (U = 2.5 eV on Fe)", "starting_structure": "a calculated one from the Materials Project"}, "values": {"band_gap_eV": 3.58, "gap_type": "indirect", "valence_top_at": "Γ", "conduction_bottom_at": "zone-boundary point k = (0.5, 0.5, 0)", "least_direct_gap_eV": 3.64, "least_direct_gap_at": "Γ", "band_gap_with_spin_orbit_eV": 3.56, "sizes_of_the_largest_moments_within_atomic_spheres_μB": {"Fe": 4.05}}, "ground_state": {"method": "r²SCAN+U", "program": "dft", "energy_above_hull_meV_per_atom": 0, "band_gap_eV": 2.72, "band_gap_with_spin_orbit_eV": 2.69, "magnetic_order": "antiferromagnetic"}, "notes_on_the_results": {"notes": ["The gap with spin–orbit coupling is HSE06's, less the 0.02 eV that the coupling takes from the gap in r²SCAN+U on this structure."]}, "run_times": {"this_property": ["HSE06 single point with band energies (56 atoms, 8 k-points, bands at 1 k-point, spin-polarised): 3.2 min on 32 vCPUs (AMD EPYC)."]}}